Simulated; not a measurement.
{"formula": "SnGe2F6", "space_group": "C2/c", "property": "band gap", "method": {"name": "HSE06, without phonons or spin–orbit coupling, but for the values that name the coupling", "program": "dft", "known_error": "In our tests on ten ionic halides to which it gave 4 to 6 eV, HSE06 was 1.1 to 2.6 eV narrower than the measured band gap."}, "notes": ["HSE06's band edges were sought on its k-mesh, at points where the ground state's bands lie at or near their edges, and where its own levels pointed to a narrower gap. So a place that symmetry doesn't fix is usually taken from those bands, and is only rough.", "The change that spin–orbit coupling makes to the gap is from HSE06 made self-consistent with it.", "Coordinates of k are in the reciprocal axes of the conventional cell."], "caution": "The crystal's structure or ground state is in some doubt; see the notes after the results.", "values": {"band_gap_eV": 4.6, "gap_type": "indirect", "valence_top_at": "near k = (0.42, 0, 0.08)", "conduction_bottom_at": "near k = (0.12, 0, −0.54)", "least_direct_gap_eV": 4.76, "least_direct_gap_at": "near k = (0.18, 0, 0.29)", "band_gap_with_spin_orbit_eV": 4.58, "least_direct_gap_with_spin_orbit_eV": 4.74}, "structure": {"cell": {"a": 10.652, "b": 9.67, "c": 7.577, "beta": 132.75}, "sites": [["Sn", "4e", 0, 0.1089, 0.25], ["Ge", "8f", 0.1555, 0.3749, 0.0901], ["F", "8f", 0.1058, 0.0701, 0.7139], ["F", "8f", 0.2062, 0.4032, 0.3788], ["F", "8f", 0.2293, 0.1965, 0.183]], "relaxed_in": "r²SCAN+rVV10", "starting_structure": "a calculated one from the Alexandria database"}, "ground_state": {"method": "r²SCAN+rVV10", "program": "dft", "energy_above_hull_meV_per_atom": 81, "band_gap_eV": 3.85, "band_gap_with_spin_orbit_eV": 3.83, "magnetic_order": "none"}, "notes_on_the_results": {"notes": ["The remaining notes are on the crystal's structure and ground state.", "Started from a learned potential's guess instead, DFT relaxes the crystal into another form, with space group C2/c and 17.38 Å³ per atom, which is 10 meV per atom lower, and which the energy above the hull doesn't count."]}, "run_times": {"this_property": ["HSE06 single point with band energies, 2 runs (18 atoms): 19 s (16 k-points, bands at 3 k-points) and 31 s (3×3×3 k-mesh, bands at 9 k-points) on 16 vCPUs (AMD EPYC).", "HSE06+SOC single point with band energies (18 atoms, 16 k-points, bands at 3 k-points): 1.7 min on 32 vCPUs (AMD EPYC).", "Together these used 67 vCPU-minutes."]}}